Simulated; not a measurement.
{"formula": "Mg3Ag5Sn", "space_group": "P6_3/mcm", "property": "orbital make-up of the electronic states", "method": {"name": "r²SCAN, with Löwdin's projections of the states", "program": "our DFT code", "known_error": "In our tests on 61 crystals, our DFT code and VASP agreed within 0.05 eV on a centre and 1 point on a share nine times in ten, but another choice of orbitals often changes a share by 10 to 60% of itself, and typically moves a centre by 0.1 eV, or by 0.3 for an early metal's d and 0.7 for a metal's p."}, "notes": ["Our DFT code projects the states on free atoms' orbitals, made orthogonal by Löwdin's method, and our own script averages over energy, so counts and shares are approximate.", "A shell's centre is the mean energy of the middle 80% of its filled states, over all its element's atoms, and its marks are the means around their 10% and 90% points. Its count includes its share of the bonds, so a formally empty shell has one too.", "Energies are from the Fermi level, and states are counted down to −12 eV, or −17 for Sn 5s and Sn 5p. A shell may have gaps between its marks, so its centre is a mean and needn't be a level. Weight in a distant band can pull a mark far out, and the centre too.", "Densities of states are of both spins, and are converged to about 5%, except beside narrow peaks and in dips. Those at the Fermi level are averaged over about 0.1 eV, so beside a steep edge they take in its tail.", "These states are calculated without spin–orbit coupling, which would split Sn 5p."], "caution": "Some of these results are doubtful; see the notes after them.", "values": {"filled_shells": {"Ag 4d": {"electrons_per_atom": 9.9, "centre_eV": -5.35, "lower_mark_eV": -6.2, "upper_mark_eV": -4.3}, "Sn 5s": {"electrons_per_atom": 1.6, "centre_eV": -7.49, "lower_mark_eV": -10.5, "upper_mark_eV": -1.8}, "Sn 5p": {"electrons_per_atom": 3.5, "centre_eV": -3.66, "lower_mark_eV": -7.5, "upper_mark_eV": -0.8}}, "states_at_the_fermi_level_per_eV_per_atom": 0.24, "mean_states_per_eV_per_atom_in_ranges_from_the_fermi_level": {"−1.5 to 0 eV": 0.27, "−0.3 to 0 eV": 0.2, "0 to 0.3 eV": 0.26, "0 to 1.5 eV": 0.27}, "shares_at_the_fermi_level_percent": {"Sn 5p": 12, "Ag 4d": 6, "Sn 5s": 4, "the rest": 78}, "states_at_the_fermi_level_per_eV_per_atom_of_its_element": {"Ag 4d": 0.028, "Sn 5s": 0.082, "Sn 5p": 0.27}}, "structure": {"cell": {"a": 8.19, "c": 5.789}, "sites": [["Mg", "6g", 0.3539, 0, 0.25], ["Ag", "4d", "1/3", "2/3", 0], ["Ag", "6g", 0.6754, 0, 0.25], ["Sn", "2b", 0, 0, 0]], "relaxed_in": "r²SCAN", "starting_structure": "a calculated one from the Alexandria database"}, "ground_state": {"method": "r²SCAN", "program": "our DFT code", "energy_above_hull_meV_per_atom": 77, "magnetic_order": "none"}, "notes_on_the_results": {"notes": ["Within 1.5 eV of the Fermi level the density of states, per eV and atom and averaged over about 0.1 eV, is highest (0.34) at the lower end of that range. Within 1.5 eV of the Fermi level it is lowest (0.20) at −0.25 eV.", "The rest of the states lies in shells that aren't named, such as most elements' outer s, or in no orbital, as between the atoms. At the Fermi level it is so large that the named shells are a poor description. Most metals' empty p shells aren't projected on, so their neighbours' counts and shares take in part of that weight."]}, "run_times": {"this_property": ["Our DFT code, r²SCAN single point with density of states (18 atoms, 150 k-points, 1,200-point k-mesh for the density of states): 63 s on 16 vCPUs (Intel Xeon)."]}}